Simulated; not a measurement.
{"formula": "Ti5CoAs2", "space_group": "I4/mcm", "property": "Bader charges", "method": {"name": "r²SCAN, with Bader's analysis of the density", "program": "our DFT code", "known_error": "In our tests on over 100 crystals, our DFT code's and VASP's mean charges of an element differed by 0.01 e in the median, and by about 0.3 e at most, in perchlorates, where our DFT code's match a calculation with all the electrons."}, "notes": ["Sites are numbered by element in the order of the structure's list, and are given only where an element's atoms differ by 0.05 e or more.", "A Bader charge is not an oxidation state: in a salt it's usually smaller, and in an alloy it also counts how the atoms share the space.", "Our own script averages the atoms' charges, and gives any maximum of the density on a bond between two like atoms of a non-metal or metalloid to those atoms.", "Electrons between the atoms, as in an electride, count as an atom's unless the density has a maximum there.", "The remaining notes are on the crystal's structure and ground state.", "r²SCAN puts the magnetic metals Cr, Fe and Co too low in energy beside many of their compounds, so one that has been made can seem unstable, most of all where that element is among its competing phases.", "r²SCAN can give a metal moments that are too large, or that the real one lacks, and can choose the wrong order."], "structure": {"cell": {"a": 9.84, "c": 5.044}, "sites": [["Ti", "4b", 0, 0.5, 0.25], ["Ti", "16k", 0.0764, 0.2109, 0], ["Co", "4a", 0, 0, 0.25], ["As", "8h", 0.1609, 0.6609, 0]], "relaxed_in": "r²SCAN", "starting_structure": "a calculated one, made by putting other elements into a structure from the Materials Project or the Crystallography Open Database and relaxing it with the learned potential PET-OMat"}, "values": {"mean_charges_e": {"Ti": 1.08, "Co": -1.78, "As": -1.82}, "charges_of_unlike_sites_e": {"Ti1": 0.83, "Ti2": 1.15}, "mean_basin_volumes_Å3": {"Ti": 11.5, "Co": 17.9, "As": 23.2}}, "ground_state": {"method": "r²SCAN", "program": "our DFT code", "energy_above_hull_meV_per_atom": 68, "magnetic_order": "ferromagnetic"}, "run_times": {"this_property": ["Our DFT code, r²SCAN single point with Bader charges (16 atoms, 384 k-points, spin-polarised): 59 s on 16 vCPUs (AMD EPYC)."]}}